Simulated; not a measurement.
{"material": "amorphous Ta₀.₆Ga₀.₄O₂.₁ on Si", "family": "amorphous insulators on silicon, germanium and other cubic channels", "design": {"channel": "Si", "host": "Ta", "guest": "Ga", "share": 0.4, "nitrogen": 0}, "what": "one cell of amorphous Ta₀.₆Ga₀.₄O₂.₁", "formula": "Ga14Ta20O71", "method": "Quenched from the melt with the learned potential PET-MAD, which also gave the vibrations, and relaxed with its cell in r²SCAN (our DFT code). The gap with vibrations is from one snapshot, so its difference from the gap at rest is noisy. A gap is at Γ. It passes over one filled level for every 20 anions, and up to as many empty ones that are spread over fewer than ten atoms. The optical permittivity is from r²SCAN in VASP.", "check_against_measurements": {"summary": "This method failed its check, against internal photoemission from one group on 12 channels and photoemission from seven groups on silicon. Between channels, a change in the insulator's conduction edge over the channel's valence edge was 0.68 eV off (root mean square), where 0.5 was allowed and predicting no change gives 0.70. A change of insulator was 0.69 eV off for electrons, against 0.64, and 0.87 for holes, against 0.92. Without silica, both were about twice as far off as predicting no change. Against internal photoemission, the conduction edges of insulators other than silica lay 0.5 eV too low on silicon, on average, and 0.5 eV too high on germanium. Barriers for holes were 0.7 eV too high on average, and Al₂O₃'s and HfO₂'s on silicon 0.9 to 2.3 eV too high. Nine of the alloy channels weren't compared, SiGe among them. The channel's gap, which the barrier for electrons subtracts, is unchecked, as are the density, the permittivity and the bonds.", "properties": {}}, "caveats": ["By our own rule, a cell is partly crystallised if its cations' strongest Bragg peak is over half a perfect crystal's. Glassy ones have 0.15 to 0.4 of it, and some lie between.", "The hybrid's gaps of these glasses can miss those of real films by about 2 eV either way. Silica's is 9.9 eV against a measured 8.9 (Afanas'ev and Stesmans, 2000)."], "quench_ps": 14.1, "partly_crystallised": false, "density_g_cm3": 6.024, "optical_permittivity_zz": 3.527, "gap_ev": {"r2scan": 4.169, "hse06": 5.285, "dielectric_dependent_pbe0": 6.377, "dielectric_dependent_pbe0_with_vibrations": 5.85}, "cations": {"Ga": {"anions_around": 4.214, "median_bond_angstrom": 1.849}, "Ta": {"anions_around": 5.45, "median_bond_angstrom": 1.936}}, "largest_force_left_ev_angstrom": 0.03, "structure_from_learned_potential": {"lattice_angstrom": [[11.729, 0.0, 0.0], [0.0, 11.729, 0.0], [0.0, 0.0, 11.729]], "sites_fractional": [["O", 0.3005, 0.566, 0.0947], ["O", 0.2299, 0.2727, 0.9385], ["O", 0.744, 0.724, 0.2139], ["O", 0.1292, 0.7131, 0.0723], ["O", 0.2289, 0.0892, 0.8079], ["O", 0.8156, 0.5691, 0.7182], ["Ga", 0.4453, 0.1899, 0.5008], ["Ta", 0.598, 0.6736, 0.2917], ["Ta", 0.2206, 0.6189, 0.9678], ["Ga", 0.3712, 0.8913, 0.1352], ["Ga", 0.969, 0.4644, 0.9713], ["Ga", 0.0224, 0.0423, 0.249], ["Ta", 0.5973, 0.9557, 0.3942], ["O", 0.5131, 0.3262, 0.5272], ["O", 0.1409, 0.1185, 0.5488], ["O", 0.9782, 0.4113, 0.1199], ["Ta", 0.3488, 0.7231, 0.7429], ["O", 0.5377, 0.8176, 0.315], ["O", 0.5197, 0.582, 0.3996], ["Ta", 0.0523, 0.2176, 0.4444], ["O", 0.1182, 0.5121, 0.9284], ["O", 0.45, 0.3932, 0.0063], ["O", 0.1856, 0.7115, 0.3871], ["Ga", 0.4346, 0.4837, 0.1325], ["O", 0.5, 0.7357, 0.7048], ["O", 0.5396, 0.5919, 0.1667], ["O", 0.4081, 0.3797, 0.246], ["O", 0.6934, 0.0093, 0.0222], ["O", 0.2034, 0.5051, 0.2767], ["O", 0.2311, 0.7585, 0.8729], ["Ta", 0.2234, 0.9359, 0.8731], ["Ta", 0.8916, 0.3783, 0.2463], ["O", 0.7768, 0.2225, 0.7585], ["Ta", 0.3879, 0.2562, 0.9468], ["O", 0.4196, 0.319, 0.8032], ["O", 0.1268, 0.9237, 0.7172], ["O", 0.4309, 0.5289, 0.6655], ["O", 0.0767, 0.1809, 0.2855], ["Ga", 0.0502, 0.8562, 0.0736], ["O", 0.6079, 0.9341, 0.7955], ["O", 0.9802, 0.0391, 0.4098], ["O", 0.7085, 0.7027, 0.9182], ["O", 0.8008, 0.2463, 0.2445], ["Ta", 0.7729, 0.6297, 0.5719], ["O", 0.2485, 0.7, 0.627], ["O", 0.4149, 0.0078, 0.2326], ["O", 0.1395, 0.3049, 0.7071], ["Ga", 0.9807, 0.9494, 0.7745], ["O", 0.8915, 0.9995, 0.6342], ["O", 0.7161, 0.673, 0.4139], ["Ga", 0.1667, 0.7847, 0.5213], ["O", 0.8806, 0.0325, 0.1793], ["O", 0.7356, 0.7743, 0.6204], ["Ta", 0.5645, 0.9799, 0.9396], ["O", 0.3774, 0.1081, 0.6088], ["O", 0.6845, 0.9773, 0.2428], ["O", 0.4782, 0.1161, 0.9294], ["O", 0.284, 0.9518, 0.0162], ["O", 0.7903, 0.2039, 0.0221], ["O", 0.6558, 0.5205, 0.5677], ["Ga", 0.854, 0.7618, 0.9387], ["O", 0.4904, 0.8726, 0.029], ["O", 0.9294, 0.2265, 0.5459], ["O", 0.8112, 0.5142, 0.2709], ["O", 0.8029, 0.423, 0.9386], ["O", 0.3086, 0.7664, 0.2018], ["Ta", 0.1127, 0.2289, 0.8297], ["Ta", 0.8726, 0.6627, 0.3223], ["Ta", 0.7457, 0.558, 0.863], ["Ta", 0.2831, 0.3912, 0.3569], ["O", 0.9027, 0.6071, 0.9408], ["O", 0.3415, 0.8919, 0.756], ["Ga", 0.6023, 0.8475, 0.6673], ["Ta", 0.9041, 0.9267, 0.4884], ["O", 0.9758, 0.3608, 0.3736], ["Ga", 0.884, 0.1563, 0.6744], ["O", 0.6007, 0.5028, 0.8394], ["Ga", 0.4535, 0.4698, 0.8119], ["O", 0.2554, 0.9135, 0.519], ["O", 0.5876, 0.1809, 0.1774], ["O", 0.0711, 0.9273, 0.9333], ["Ga", 0.806, 0.8801, 0.2007], ["O", 0.3527, 0.2222, 0.3708], ["O", 0.7442, 0.9583, 0.4568], ["Ta", 0.7409, 0.1244, 0.1462], ["O", 0.907, 0.6181, 0.4772], ["O", 0.9867, 0.3155, 0.8985], ["O", 0.5445, 0.9085, 0.536], ["O", 0.8805, 0.8454, 0.8155], ["O", 0.8858, 0.8318, 0.3377], ["O", 0.357, 0.1997, 0.1092], ["Ta", 0.2411, 0.0256, 0.6266], ["O", 0.8954, 0.8262, 0.0766], ["O", 0.5376, 0.1065, 0.3996], ["O", 0.352, 0.5901, 0.8587], ["Ta", 0.187, 0.6656, 0.2399], ["Ta", 0.5004, 0.4835, 0.5319], ["Ga", 0.8289, 0.2742, 0.8908], ["O", 0.1028, 0.9236, 0.1996], ["O", 0.0145, 0.8219, 0.5327], ["O", 0.3435, 0.4779, 0.4662], ["O", 0.1728, 0.3229, 0.4533], ["O", 0.0148, 0.6524, 0.2519], ["O", 0.9942, 0.113, 0.789], ["Ta", 0.4379, 0.1643, 0.2359]]}, "structure_after_r2scan": {"lattice_angstrom": [[11.7, 0.399, 0.318], [0.399, 11.22, 0.162], [0.318, 0.162, 12.061]], "sites_fractional": [["O", 0.3345, 0.5563, 0.0715], ["O", 0.2447, 0.2668, 0.9251], ["O", 0.765, 0.7169, 0.2215], ["O", 0.1431, 0.7181, 0.0733], ["O", 0.228, 0.0897, 0.7949], ["O", 0.7897, 0.5897, 0.7297], ["Ga", 0.4472, 0.1814, 0.488], ["Ta", 0.6214, 0.6466, 0.2861], ["Ta", 0.2301, 0.6096, 0.9725], ["Ga", 0.3736, 0.8912, 0.1239], ["Ga", 0.9633, 0.4808, 0.9733], ["Ga", 0.0156, 0.0185, 0.2796], ["Ta", 0.5967, 0.937, 0.3854], ["O", 0.532, 0.3037, 0.5223], ["O", 0.1479, 0.1347, 0.5523], ["O", 0.9374, 0.4225, 0.1154], ["Ta", 0.352, 0.7035, 0.731], ["O", 0.5469, 0.7976, 0.3051], ["O", 0.5405, 0.5521, 0.393], ["Ta", 0.0605, 0.2203, 0.4387], ["O", 0.1189, 0.5085, 0.9554], ["O", 0.4795, 0.3664, 0.0047], ["O", 0.1583, 0.738, 0.3996], ["Ga", 0.461, 0.4689, 0.1213], ["O", 0.5066, 0.7271, 0.6956], ["O", 0.5668, 0.5695, 0.1649], ["O", 0.417, 0.372, 0.2405], ["O", 0.7044, 0.9905, 0.0216], ["O", 0.2321, 0.5425, 0.2747], ["O", 0.2384, 0.7521, 0.8671], ["Ta", 0.226, 0.9315, 0.8674], ["Ta", 0.8549, 0.376, 0.2393], ["O", 0.7797, 0.2654, 0.761], ["Ta", 0.4041, 0.2383, 0.9492], ["O", 0.4488, 0.3011, 0.8066], ["O", 0.1232, 0.9233, 0.7187], ["O", 0.4356, 0.5226, 0.6624], ["O", 0.1075, 0.1363, 0.3067], ["Ga", 0.0534, 0.8626, 0.0683], ["O", 0.6004, 0.9348, 0.7834], ["O", 0.962, 0.0326, 0.429], ["O", 0.6963, 0.7506, 0.929], ["O", 0.7607, 0.2515, 0.2287], ["Ta", 0.7639, 0.6322, 0.5741], ["O", 0.2459, 0.6911, 0.6276], ["O", 0.4054, 0.006, 0.22], ["O", 0.1537, 0.3337, 0.7116], ["Ga", 0.9806, 0.9726, 0.7781], ["O", 0.8768, 0.0258, 0.6434], ["O", 0.7088, 0.6889, 0.429], ["Ga", 0.1492, 0.7893, 0.5429], ["O", 0.8878, 0.0343, 0.1901], ["O", 0.7457, 0.7973, 0.6126], ["Ta", 0.5882, 0.9402, 0.9378], ["O", 0.3829, 0.0991, 0.5993], ["O", 0.6886, 0.9696, 0.2396], ["O", 0.4894, 0.0849, 0.9419], ["O", 0.283, 0.9452, 0.0059], ["O", 0.798, 0.1953, 0.0129], ["O", 0.6589, 0.5114, 0.5737], ["Ga", 0.85, 0.7883, 0.9441], ["O", 0.4949, 0.8469, 0.0271], ["O", 0.9375, 0.2523, 0.5433], ["O", 0.7791, 0.5158, 0.3013], ["O", 0.7845, 0.4439, 0.9462], ["O", 0.3104, 0.7735, 0.2072], ["Ta", 0.1225, 0.2458, 0.8265], ["Ta", 0.8779, 0.6574, 0.3399], ["Ta", 0.7282, 0.5879, 0.8747], ["Ta", 0.2907, 0.4067, 0.3538], ["O", 0.8928, 0.6261, 0.9303], ["O", 0.3368, 0.8858, 0.7392], ["Ga", 0.5919, 0.8547, 0.6577], ["Ta", 0.8775, 0.9281, 0.5196], ["O", 0.9558, 0.3222, 0.3381], ["Ga", 0.8865, 0.191, 0.6729], ["O", 0.5857, 0.5353, 0.854], ["Ga", 0.4681, 0.4576, 0.8061], ["O", 0.2459, 0.9112, 0.5207], ["O", 0.5778, 0.1697, 0.1578], ["O", 0.0713, 0.942, 0.934], ["Ga", 0.8214, 0.8743, 0.21], ["O", 0.3475, 0.2258, 0.3728], ["O", 0.7313, 0.9673, 0.4549], ["Ta", 0.7378, 0.1151, 0.1346], ["O", 0.902, 0.5952, 0.4899], ["O", 0.9853, 0.3334, 0.8983], ["O", 0.5325, 0.8978, 0.5246], ["O", 0.8701, 0.8852, 0.8286], ["O", 0.8882, 0.8259, 0.3519], ["O", 0.3461, 0.2073, 0.1078], ["Ta", 0.246, 0.0245, 0.6262], ["O", 0.9025, 0.8287, 0.0778], ["O", 0.5287, 0.0941, 0.3767], ["O", 0.3452, 0.5689, 0.8457], ["Ta", 0.1745, 0.707, 0.2538], ["Ta", 0.5119, 0.4675, 0.5299], ["Ga", 0.8293, 0.2922, 0.894], ["O", 0.0872, 0.8847, 0.2133], ["O", 0.9925, 0.8135, 0.5612], ["O", 0.3534, 0.4664, 0.4713], ["O", 0.1536, 0.3515, 0.4216], ["O", 0.0129, 0.6352, 0.2574], ["O", 0.9992, 0.1394, 0.7789], ["Ta", 0.4298, 0.167, 0.2288]]}, "run_times": ["r²SCAN and HSE06 on the channel's crystal in our DFT code (8 atoms): 26 s on 16 vCPUs (Intel Xeon).", "melt, quench and vibrations of the glass with PET-MAD, 6 runs (105 atoms): 2,636 to 2,889 s each on 4 vCPUs (AMD EPYC).", "r²SCAN relaxation of the glass in our DFT code, 6 runs (105 atoms): 192 to 932 s each on 16 vCPUs (AMD EPYC, Intel Xeon).", "levels of the glass in our DFT code, once with HSE06 and twice with dielectric-dependent PBE0, 6 runs (105 atoms): 303 to 545 s each on 16 vCPUs (AMD EPYC, Intel Xeon).", "melt and quench of the insulator on the channel with PET-MAD, 10 runs (222 atoms): 634 to 1,440 s each on 16 vCPUs (AMD EPYC, Intel Xeon).", "r²SCAN relaxation of the stack in our DFT code, 10 runs (222 atoms): 136 to 588 s each on 16 vCPUs (AMD EPYC, Intel Xeon)."]}